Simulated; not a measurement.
{"material": "rock-salt ZnO with 1 Be for Zn in 16 formula units, stress-free", "wanted": "its energy against competing phases", "series": ["rock-salt MO with 1 Be for M in 16 formula units, stress-free: M changes", "rock-salt ZnO with n times 1 Be for Zn, with its cations in a quasi-random order, stress-free: the share changes"], "method": "Plane-wave PAW DFT in VASP 6.6.1 (a patched build, r10), at 0 K and without spin, in a neutral periodic cell, Zn₁₅BeO₁₆. It has a cutoff of 600 eV, mostly the GW potentials, a correction for Pulay stress, and 16 k-points, moved a quarter of a step off Γ. The learned potential PET-MAD searched for distortions from 34 shaken starts, and PBEsol relaxed its lowest 2 minima and went on from the lowest. Each functional relaxed the atoms and the lattice itself, and went on downhill wherever a vibration at Γ was unstable, alone or with a strain, whose stiffness was taken from the learned potential. So only distortions with this cell's period were tried. Each other phase has its own search and relaxations, in a cell and on a k-mesh of its own. The wurtzite cell had no test of its vibrations in DFT. HSE06's energies are for the r²SCAN+rVV10 structures, as PBEsol's on a fine k-mesh plus the hybrid's change from it on a coarse one.", "definitions": "A formula unit is that of the undoped host, ZnO, with its share of any added or missing atoms. Energies have no zero-point or thermal part, and no surfaces. A cell's framework is the bonds of the cations on Zn's sites, up to 1.3 times each one's mean length. The cell counts as its phase while it keeps most of the ideal framework's bonds, gains few others, and keeps roughly its shape, so it may be tilted, distorted, or rebuilt around a dopant. Coordinations are Hoppe's effective ones. Wurtzite includes its flattened form, in which each atom has five bonds. Other compounds of these elements, which weren't tried, may lie lower.", "known_errors": ["Against measurements, where the first method is judged by marks that were set beforehand.", "Whether (Be,Mg)O films grow as rock salt or as wurtzite, in r²SCAN+rVV10, PBEsol, the LDA and HSE06: it's right in 2, 2, 2 and 2 of 2 (mark 100%). That passes.", "No energy of splitting has a check against measurements.", "In four cases, finer k-meshes moved these energies by up to 1.5 meV per formula unit (6% of that difference), and HSE06's by up to 4 meV (1% of that one).", "A doped cell is one arrangement, and not an average over them. So the arrangement, and the cell's shape, can decide the sign of a change, and of a trend with the share.", "The learned potential slightly favours polar forms. Of the first 135 cells that were searched again from another seed, two ended lower, by 1 and 4 meV per formula unit. "], "a_formula_unit_could_split_into": {"wurtzite ZnO": 0.937, "wurtzite BeO": 0.063}, "the wurtzite phase's energy over the rock-salt one's, in meV per formula unit": {"r²SCAN+rVV10": -210.6, "PBEsol": -277.0, "LDA": -274.1, "HSE06": -308.8, "methods_agree_on_the_sign": "yes"}, "its energy over the compounds into which it could split, in meV per formula unit": {"r²SCAN+rVV10": 242.1, "PBEsol": 308.4, "LDA": 304.7, "HSE06": 350.6, "methods_agree_on_the_sign": "yes"}, "changes": {"from": "rock-salt ZnO, stress-free", "the wurtzite phase's energy over the rock-salt one's, in meV per formula unit": {"r²SCAN+rVV10": -62.0, "PBEsol": -50.1, "LDA": -55.5, "HSE06": -40.0, "methods_agree_on_the_sign": "yes"}}, "each_phase_in_r²SCAN+rVV10": {"rock-salt": {"space_group": "R3m", "a_b_c_A": [4.251, 4.251, 4.251], "volume_per_formula_unit_A3": 19.21, "mean_bond_A_and_coordination": {"Zn": [2.123, 5.9], "Be": [1.615, 3.0]}, "framework's_bonds": {"ideal": 96, "lost": 3, "new": 0}, "largest_shift_from_an_ideal_site_A": 0.74, "HSE06_gap_eV": 2.9}, "wurtzite": {"space_group": "Pm", "a_b_c_A": [3.191, 3.192, 5.156], "volume_per_formula_unit_A3": 22.75, "mean_bond_A_and_coordination": {"Zn": [1.967, 4.0], "Be": [1.695, 4.0]}, "framework's_bonds": {"ideal": 64, "lost": 0, "new": 0}, "largest_shift_from_an_ideal_site_A": 0.26, "HSE06_gap_eV": 2.74}, "wurtzite ZnO": {"space_group": "P6_3mc", "a_b_c_A": [3.227, 3.229, 5.207], "volume_per_formula_unit_A3": 23.5, "mean_bond_A_and_coordination": {"Zn": [1.969, 4.0]}, "framework's_bonds": {"ideal": 16, "lost": 0, "new": 0}, "largest_shift_from_an_ideal_site_A": 0.03, "HSE06_gap_eV": 2.57}, "wurtzite BeO": {"space_group": "P6_3mc", "a_b_c_A": [2.691, 2.691, 4.37], "volume_per_formula_unit_A3": 13.7, "mean_bond_A_and_coordination": {"Be": [1.645, 4.0]}, "framework's_bonds": {"ideal": 16, "lost": 0, "new": 0}, "largest_shift_from_an_ideal_site_A": 0.03, "HSE06_gap_eV": 9.6}}, "run_times": ["a search with the learned potential PET-MAD, 4 runs (8 to 32 atoms): 34 to 88 s each on 16 vCPUs (AMD EPYC, Intel Xeon).", "PBEsol relaxation in VASP, 5 runs (32 atoms): 53 to 588 s each on 32 vCPUs (AMD EPYC, Intel Xeon).", "PBEsol forces on displaced atoms in VASP, 3 runs (32 atoms): 814 to 1,048 s each on 32 vCPUs (AMD EPYC, Intel Xeon).", "r²SCAN+rVV10 relaxation in VASP, 3 runs (32 atoms): 641 to 2,337 s each on 32 vCPUs (Intel Xeon).", "PBEsol permittivity and Born charges by perturbation theory in VASP, 2 runs (32 atoms): 967 to 1,188 s each on 32 vCPUs (AMD EPYC, Intel Xeon).", "r²SCAN+rVV10 forces on displaced atoms in VASP, 4 runs (32 atoms): 693 to 981 s each on 32 vCPUs (AMD EPYC, Intel Xeon).", "r²SCAN+rVV10 forces on a crystal that slides across the grid in VASP, 5 runs (32 atoms): 1,080 to 1,518 s each on 16 vCPUs (AMD EPYC).", "r²SCAN+rVV10 relaxation under constant forces in VASP, 2 runs (32 atoms): 1,046 to 1,145 s each on 32 vCPUs (AMD EPYC).", "r²SCAN+rVV10 levels on a fine mesh in VASP (32 atoms): 512 s on 32 vCPUs (AMD EPYC).", "PBEsol relaxation under constant forces in VASP, 2 runs (32 atoms): 170 to 212 s each on 32 vCPUs (Intel Xeon).", "PBEsol levels on a fine mesh in VASP, 3 runs (32 atoms): 167 to 191 s each on 32 vCPUs (Intel Xeon).", "LDA relaxation in VASP, 2 runs (32 atoms): 77 to 649 s each on 32 vCPUs (AMD EPYC, Intel Xeon).", "LDA forces on displaced atoms in VASP (32 atoms): 515 s on 32 vCPUs (Intel Xeon).", "LDA permittivity and Born charges by perturbation theory in VASP (32 atoms): 1,196 s on 32 vCPUs (Intel Xeon).", "LDA relaxation under constant forces in VASP, 2 runs (32 atoms): 187 to 193 s each on 32 vCPUs (Intel Xeon).", "LDA levels on a fine mesh in VASP (32 atoms): 244 s on 32 vCPUs (Intel Xeon).", "HSE06 single point in VASP, 4 runs (8 to 32 atoms): 30 to 1,742 s each on 32 vCPUs (AMD EPYC, Intel Xeon).", "dielectric-dependent hybrid single point in VASP (32 atoms): 1,884 s on 32 vCPUs (AMD EPYC).", "PBEsol relaxation in VASP, 4 runs (8 atoms): 9 to 22 s each on 16 vCPUs (AMD EPYC).", "r²SCAN+rVV10 relaxation in VASP, 2 runs (8 atoms): 57 to 81 s each on 16 vCPUs (Intel Xeon).", "LDA relaxation in VASP, 2 runs (8 atoms): 5 to 22 s each on 16 vCPUs (AMD EPYC, Intel Xeon).", "PBEsol levels on a fine mesh in VASP, 2 runs (8 atoms): 25 to 85 s each on 16 vCPUs (AMD EPYC)."]}